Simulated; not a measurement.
{"formula": "Fe2CoNi3", "space_group": "Cmmm", "property": "relaxed structure and formation energy", "method": {"name": "r²SCAN", "program": "dft", "known_error": "On magnetic metals in our tests, it missed measured formation enthalpies by 0.08 eV per atom and volumes by 2% on average. Its competing phases and elements may have used any of our builds. Put on one zero, their energies agreed within 0.13 meV per atom in nine of ten, but about one magnetic run in fifty ended in another state."}, "notes": ["A learned potential took the relaxation's first steps, and DFT finished it. No distortion of lower symmetry was looked for, except any that an order of spins or orbitals brings, so the crystal may be unstable against one.", "The hull is built from a list of measured and predicted phases of these elements, in the same method. Most of those were relaxed by a learned potential and then loosely by DFT, which in a few left the potential's cell as it was.", "In our tests the cohesive energies of 22 transition metals missed by 0.4 eV per atom on average, and a compound carries its elements' errors in proportion.", "The states at the Fermi level are averaged over about 0.1 eV.", "A label such as Ni1 counts that element's sites, in the structure's order.", "The formation energy is relative to ferromagnetic bcc Fe, ferromagnetic fcc Co (lower in r²SCAN than its usual form) and ferromagnetic fcc Ni.", "Our list of phases has no other structure of this formula, so none was compared.", "r²SCAN puts the magnetic metals Cr, Fe and Co too low in energy beside many of their compounds, so one that has been made can seem unstable, most of all where that element is among its competing phases. In our tests, the formation energies of CoSb, Co₂P, Zr₂Co, HfCo₂, FeGe, FeSi and Cr₃Si lay about 0.1 to 0.2 eV per atom above measured ones, but those of Pt's alloys with Cr or Fe (CrPt₃, FePt, FePt₃ and Fe₃Pt) lay about as far below.", "r²SCAN can give a metal moments that are too large, or that the real one lacks, and can choose the wrong order."], "structure": {"cell": {"a": 3.5, "b": 10.615, "c": 3.556}, "sites": [["Fe", "4i", 0, 0.3384, 0], ["Co", "2a", 0, 0, 0], ["Ni", "2c", 0.5, 0, 0.5], ["Ni", "4j", 0, 0.166, 0.5]], "relaxed_in": "r²SCAN", "before_relaxation": {"source": "a calculated one from the Alexandria database", "space_group": "Cmmm", "cell": {"a": 3.526, "b": 10.594, "c": 3.599}, "sites": [["Fe", "4i", 0, 0.3366, 0], ["Co", "2a", 0, 0, 0], ["Ni", "2c", 0.5, 0, 0.5], ["Ni", "4j", 0, 0.1657, 0.5]]}}, "values": {"formation_energy_eV_per_atom": -0.107, "energy_above_hull_meV_per_atom": 53, "cohesive_energy_eV_per_atom": 4.78, "band_gap_eV": 0.0, "states_at_fermi_level_per_eV_per_atom": 0.49, "unenhanced_sommerfeld_coefficient_mJ_per_K2_per_mol_of_atoms": 1.17, "density_g_per_cm3": 8.72, "volume_Å3_per_atom": 11.01, "magnetic_order": "ferromagnetic", "kind_of_order_is_decided_in_this_method": true, "net_moment_μB_per_formula_unit": 9.82, "dimensions_of_bonding": 3, "is_polar": false, "nearest_neighbours_Å": {"Fe–Co": 2.45, "Fe–Ni": 2.47, "Ni–Ni": 2.48}, "neighbours": {"Fe": "2 Co at 2.45 Å, 8 Ni (2 at 2.47, 4 at 2.50 and 2 at 2.55 Å) and 2 Fe at 2.57 Å [cuboctahedron]", "Co": "4 Fe at 2.45 Å and 8 Ni (4 at 2.49 and 4 at 2.50 Å) [cuboctahedron]", "Ni1": "4 Fe at 2.47 Å, 4 Ni at 2.48 Å and 4 Co at 2.49 Å [cuboctahedron]", "Ni2": "4 Ni (2 at 2.48 and 2 at 2.50 Å), 6 Fe (4 at 2.50 and 2 at 2.55 Å) and 2 Co at 2.50 Å [cuboctahedron]"}, "shortest_distances_of_other_pairs_Å": {"Co–Co": 3.5}, "lowest_mixture_of_other_formulas": [{"formula": "FeNi3", "space_group": "Pm-3m", "share_of_atoms": 0.667, "formation_energy_eV_per_atom": -0.13, "structure_is_from": "the Materials Project"}, {"formula": "FeCo", "space_group": "Pm-3m", "share_of_atoms": 0.333, "formation_energy_eV_per_atom": -0.219, "structure_is_from": "the Materials Project"}], "energy_above_that_mixture_meV_per_atom": 53}, "notes_on_the_results": {"notes": ["The relaxed crystal is itself among the listed phases, one from Alexandria."]}, "run_times": {"relaxation_and_ground_state": ["The learned potential PET-OMat, first guess at the structure, which DFT may not use (6 atoms): 9 s on 4 vCPUs (Intel Xeon).", "r²SCAN single point, 15 runs: from 8 s (6 atoms, 648 k-points, light settings) to 39 s (12 atoms, 324 k-points, spin-polarised, light settings) on 4 vCPUs (AMD EPYC), summing to 5.2 min.", "r²SCAN single point, 7 runs (spin-polarised): from 14 s (12 atoms, 672 k-points) to 24 s (24 atoms, 168 k-points, light settings) on 16 vCPUs (AMD EPYC), summing to 2.1 min.", "r²SCAN relaxation, 5 runs (spin-polarised): from 11 s (6 atoms, 576 k-points, 5 steps) to 34 s (12 atoms, 288 k-points, 7 steps) on 16 vCPUs (AMD EPYC), summing to 98 s.", "r²SCAN single point with band energies (6 atoms, 1,344 k-points, bands at 532 k-points, spin-polarised): 20 s on 16 vCPUs (AMD EPYC).", "Together these used 86 vCPU-minutes."]}}